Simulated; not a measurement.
{"material": "amorphous Hf₀.₆La₀.₄O₁.₈ on monolayer MoTe₂", "family": "amorphous insulators on monolayer channels", "design": {"channel": "MoTe2", "host": "Hf", "guest": "La", "share": 0.4, "nitrogen": 0}, "what": "one cell of amorphous Hf₀.₆La₀.₄O₁.₈", "formula": "Hf21La14O63", "method": "Quenched from the melt with the learned potential PET-MAD, which also gave the vibrations, and relaxed with its cell in r²SCAN (our DFT code). The gap with vibrations is from one snapshot, so its difference from the gap at rest is noisy. A gap is at Γ. It passes over one filled level for every 20 anions, and up to as many empty ones that are spread over fewer than ten atoms. The optical permittivity is from r²SCAN in VASP.", "check_against_measurements": {"summary": "This method failed its check, against 20 barriers for holes by photoemission on MoS₂ and WS₂ of one or more layers. A change of insulator was 1.31 eV off (root mean square), where 0.5 was allowed and predicting no change gives 1.28. The values were 1.0 eV off, and the worst, one each of TiO₂ and ZnO, 2.5 eV. Three changes of channel on silica were 0.95 eV off, against 0.57. Six conduction edges by internal photoemission were from 0.4 eV too low to 1.4 eV too high. These figures are from before hydrogen was tethered to the anions in the melt. The channel's gap, which the barrier for electrons subtracts, is unchecked, as are the density, the permittivity and the bonds.", "properties": {}}, "caveats": ["By our own rule, a cell is partly crystallised if its cations' strongest Bragg peak is over half a perfect crystal's. Glassy ones have 0.15 to 0.4 of it, and some lie between.", "The hybrid's gaps of these glasses can miss those of real films by about 2 eV either way. Silica's is 9.9 eV against a measured 8.9 (Afanas'ev and Stesmans, 2000)."], "quench_ps": 13.8, "partly_crystallised": false, "density_g_cm3": 7.865, "optical_permittivity_zz": 4.146, "gap_ev": {"r2scan": 4.252, "hse06": 5.277, "dielectric_dependent_pbe0": 5.954, "dielectric_dependent_pbe0_with_vibrations": 5.612}, "cations": {"Hf": {"anions_around": 5.905, "median_bond_angstrom": 2.084}, "La": {"anions_around": 7.286, "median_bond_angstrom": 2.511}}, "largest_force_left_ev_angstrom": 0.044, "structure_from_learned_potential": {"lattice_angstrom": [[11.201, 0.0, 0.0], [0.0, 11.201, 0.0], [0.0, 0.0, 11.201]], "sites_fractional": [["Hf", 0.8331, 0.6924, 0.1184], ["Hf", 0.3816, 0.3549, 0.0422], ["Hf", 0.7761, 0.9072, 0.6383], ["La", 0.1717, 0.2083, 0.7893], ["La", 0.9227, 0.6176, 0.8155], ["O", 0.8615, 0.1926, 0.4208], ["O", 0.3818, 0.1845, 0.7347], ["Hf", 0.9755, 0.1068, 0.5426], ["O", 0.9814, 0.2819, 0.6306], ["O", 0.1113, 0.5334, 0.8601], ["O", 0.6263, 0.0799, 0.9946], ["O", 0.2469, 0.3616, 0.1621], ["O", 0.974, 0.7921, 0.1744], ["Hf", 0.2482, 0.3626, 0.335], ["O", 0.6439, 0.2017, 0.7806], ["O", 0.0865, 0.0387, 0.0713], ["O", 0.4159, 0.5134, 0.6376], ["O", 0.2084, 0.3871, 0.645], ["La", 0.6308, 0.8554, 0.9563], ["O", 0.8536, 0.0255, 0.0348], ["La", 0.289, 0.9885, 0.0578], ["O", 0.2239, 0.8137, 0.98], ["Hf", 0.0806, 0.4743, 0.0412], ["O", 0.6847, 0.512, 0.5495], ["La", 0.5488, 0.7424, 0.2565], ["O", 0.9538, 0.1306, 0.8496], ["La", 0.1293, 0.6879, 0.279], ["Hf", 0.7739, 0.1154, 0.875], ["O", 0.9943, 0.5737, 0.6131], ["O", 0.6855, 0.5883, 0.1423], ["O", 0.0154, 0.457, 0.213], ["O", 0.8888, 0.4407, 0.4493], ["O", 0.4448, 0.9712, 0.8803], ["O", 0.4499, 0.798, 0.0803], ["O", 0.9382, 0.1864, 0.2035], ["La", 0.8856, 0.9741, 0.2364], ["Hf", 0.8316, 0.6128, 0.4895], ["O", 0.8374, 0.7576, 0.9559], ["O", 0.3202, 0.4085, 0.8823], ["O", 0.4899, 0.7192, 0.4961], ["Hf", 0.9775, 0.1756, 0.033], ["O", 0.954, 0.9243, 0.5886], ["O", 0.1812, 0.5147, 0.4214], ["O", 0.1663, 0.8337, 0.4509], ["Hf", 0.4871, 0.1447, 0.8732], ["Hf", 0.9214, 0.3322, 0.3004], ["La", 0.0073, 0.9071, 0.9214], ["Hf", 0.2103, 0.0056, 0.4418], ["O", 0.3536, 0.6663, 0.8351], ["O", 0.084, 0.307, 0.9767], ["Hf", 0.4514, 0.1048, 0.3164], ["O", 0.06, 0.7838, 0.755], ["O", 0.5517, 0.3027, 0.9917], ["O", 0.1971, 0.5994, 0.0949], ["O", 0.4869, 0.2417, 0.201], ["O", 0.15, 0.0994, 0.588], ["La", 0.7718, 0.3399, 0.6471], ["La", 0.4315, 0.2957, 0.5786], ["O", 0.969, 0.709, 0.4244], ["O", 0.3455, 0.9434, 0.5622], ["O", 0.757, 0.4881, 0.7842], ["O", 0.3357, 0.6781, 0.3162], ["O", 0.6611, 0.1021, 0.2729], ["O", 0.917, 0.5468, 0.0184], ["Hf", 0.6591, 0.2122, 0.1233], ["La", 0.2914, 0.8689, 0.7615], ["Hf", 0.2636, 0.5275, 0.7586], ["O", 0.6331, 0.2912, 0.4884], ["O", 0.4454, 0.5235, 0.0676], ["O", 0.5162, 0.0961, 0.4871], ["O", 0.4045, 0.445, 0.402], ["O", 0.7444, 0.3408, 0.231], ["O", 0.0863, 0.3043, 0.3991], ["O", 0.2929, 0.0286, 0.2775], ["O", 0.3456, 0.1813, 0.9811], ["O", 0.1839, 0.0127, 0.8447], ["O", 0.778, 0.9452, 0.8138], ["Hf", 0.5103, 0.9025, 0.5141], ["Hf", 0.0598, 0.7585, 0.5759], ["Hf", 0.3427, 0.6727, 0.0134], ["La", 0.6611, 0.4864, 0.9728], ["O", 0.7968, 0.2544, 0.0007], ["O", 0.6008, 0.6652, 0.8878], ["O", 0.7007, 0.9392, 0.4726], ["O", 0.495, 0.9252, 0.3316], ["O", 0.7217, 0.832, 0.16], ["O", 0.8031, 0.7254, 0.6334], ["Hf", 0.3434, 0.6066, 0.4802], ["Hf", 0.6982, 0.1242, 0.4523], ["O", 0.2268, 0.6653, 0.6143], ["Hf", 0.0626, 0.4192, 0.5436], ["O", 0.7256, 0.6466, 0.3571], ["La", 0.5873, 0.6395, 0.6879], ["La", 0.6219, 0.4571, 0.3476], ["O", 0.3271, 0.2152, 0.4083], ["O", 0.7962, 0.0993, 0.6166], ["O", 0.0403, 0.0343, 0.3888], ["O", 0.5932, 0.8621, 0.6716]]}, "structure_after_r2scan": {"lattice_angstrom": [[11.036, 0.108, 0.122], [0.108, 11.187, 0.082], [0.122, 0.082, 11.463]], "sites_fractional": [["Hf", 0.8375, 0.6923, 0.1185], ["Hf", 0.3786, 0.3589, 0.0402], ["Hf", 0.7718, 0.9108, 0.642], ["La", 0.1613, 0.2127, 0.7852], ["La", 0.9148, 0.6213, 0.8126], ["O", 0.8616, 0.195, 0.4163], ["O", 0.3813, 0.1863, 0.741], ["Hf", 0.9751, 0.1054, 0.5361], ["O", 0.98, 0.2778, 0.6252], ["O", 0.107, 0.5367, 0.8595], ["O", 0.6245, 0.0832, 0.0014], ["O", 0.2457, 0.3716, 0.165], ["O", 0.9751, 0.7863, 0.1816], ["Hf", 0.2537, 0.36, 0.3335], ["O", 0.6481, 0.2058, 0.7889], ["O", 0.0894, 0.037, 0.0696], ["O", 0.4151, 0.5051, 0.6369], ["O", 0.2026, 0.3872, 0.6472], ["La", 0.636, 0.8574, 0.9614], ["O", 0.8549, 0.0282, 0.0386], ["La", 0.2925, 0.9879, 0.0568], ["O", 0.2256, 0.8194, 0.9671], ["Hf", 0.0772, 0.4789, 0.0376], ["O", 0.6849, 0.5136, 0.5588], ["La", 0.5439, 0.7346, 0.251], ["O", 0.9553, 0.1369, 0.8548], ["La", 0.1294, 0.6762, 0.2815], ["Hf", 0.7747, 0.1178, 0.8858], ["O", 0.9876, 0.5675, 0.6141], ["O", 0.6861, 0.5936, 0.1459], ["O", 0.0076, 0.4709, 0.2098], ["O", 0.8855, 0.4426, 0.4454], ["O", 0.4511, 0.9756, 0.8819], ["O", 0.4437, 0.7965, 0.0773], ["O", 0.9437, 0.1914, 0.2027], ["La", 0.8855, 0.9719, 0.2349], ["Hf", 0.828, 0.6157, 0.4933], ["O", 0.8492, 0.7644, 0.9604], ["O", 0.3171, 0.4117, 0.8835], ["O", 0.4897, 0.713, 0.4971], ["Hf", 0.9798, 0.1777, 0.0362], ["O", 0.9519, 0.9246, 0.587], ["O", 0.1827, 0.5103, 0.4242], ["O", 0.1686, 0.8292, 0.4506], ["Hf", 0.4872, 0.1498, 0.8764], ["Hf", 0.9229, 0.3362, 0.2981], ["La", 0.0151, 0.9078, 0.9173], ["Hf", 0.2122, 0.001, 0.4367], ["O", 0.359, 0.6651, 0.826], ["O", 0.085, 0.3104, 0.9803], ["Hf", 0.4544, 0.099, 0.3132], ["O", 0.0559, 0.7844, 0.7512], ["O", 0.5523, 0.307, 0.9961], ["O", 0.193, 0.606, 0.086], ["O", 0.4828, 0.24, 0.2014], ["O", 0.1504, 0.0971, 0.5793], ["La", 0.7686, 0.3379, 0.6521], ["La", 0.4229, 0.2845, 0.5749], ["O", 0.9711, 0.7062, 0.4293], ["O", 0.3473, 0.9389, 0.5557], ["O", 0.7537, 0.4839, 0.7889], ["O", 0.3389, 0.6671, 0.3187], ["O", 0.6643, 0.1029, 0.2748], ["O", 0.9078, 0.5436, 0.0128], ["Hf", 0.6578, 0.214, 0.1285], ["La", 0.305, 0.8786, 0.7574], ["Hf", 0.2615, 0.5274, 0.7565], ["O", 0.6302, 0.2894, 0.4984], ["O", 0.4444, 0.5262, 0.0579], ["O", 0.5145, 0.0928, 0.4805], ["O", 0.4082, 0.4376, 0.4056], ["O", 0.7416, 0.3426, 0.2325], ["O", 0.0867, 0.3076, 0.393], ["O", 0.2978, 0.0197, 0.2739], ["O", 0.3465, 0.1835, 0.9865], ["O", 0.1866, 0.0179, 0.8364], ["O", 0.7753, 0.9525, 0.8138], ["Hf", 0.5152, 0.8947, 0.5079], ["Hf", 0.0588, 0.759, 0.5756], ["Hf", 0.3415, 0.6747, 0.0026], ["La", 0.6688, 0.4852, 0.9806], ["O", 0.7977, 0.257, 0.0071], ["O", 0.6135, 0.6705, 0.8899], ["O", 0.705, 0.9396, 0.4758], ["O", 0.5044, 0.9188, 0.3305], ["O", 0.7236, 0.8318, 0.1586], ["O", 0.8007, 0.7284, 0.6351], ["Hf", 0.3451, 0.6011, 0.4838], ["Hf", 0.6986, 0.1248, 0.4532], ["O", 0.225, 0.6601, 0.6135], ["Hf", 0.0597, 0.4179, 0.5402], ["O", 0.7205, 0.6471, 0.3637], ["La", 0.5812, 0.6371, 0.6968], ["La", 0.6273, 0.4565, 0.3622], ["O", 0.3229, 0.2066, 0.4029], ["O", 0.7914, 0.101, 0.6108], ["O", 0.0405, 0.0315, 0.3861], ["O", 0.5861, 0.8615, 0.6693]]}, "run_times": ["r²SCAN and HSE06 on the channel in our DFT code, 2 runs (3 to 12 atoms): 17 to 235 s each on 16 vCPUs (AMD EPYC, Intel Xeon).", "melt, quench and vibrations of the glass with PET-MAD, 6 runs (98 atoms): 1,473 to 1,861 s each on 4 vCPUs (AMD EPYC).", "r²SCAN relaxation of the glass in our DFT code, 6 runs (98 atoms): 194 to 507 s each on 16 vCPUs (AMD EPYC, Intel Xeon).", "levels of the glass in our DFT code, once with HSE06 and twice with dielectric-dependent PBE0, 6 runs (98 atoms): 481 to 1,260 s each on 16 vCPUs (AMD EPYC, Intel Xeon).", "melt and quench of the film with PET-MAD, 16 runs (138 atoms): 2,335 to 3,879 s each on 4 vCPUs (AMD EPYC).", "relaxation of the sheet on the film with PET-MAD and D3, 16 runs (174 atoms): 405 to 807 s each on 4 vCPUs (AMD EPYC).", "r²SCAN+rVV10 relaxation of the stack in our DFT code, 16 runs (174 atoms): 125 to 255 s each on 16 vCPUs (AMD EPYC, Intel Xeon)."]}